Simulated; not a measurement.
{"formula": "Cu2MgSiSe3S", "space_group": "Cm", "property": "Seebeck coefficient against doping and temperature", "of": {"carriers": "holes"}, "method": {"name": "Boltzmann equation at a constant relaxation time, on HSE06's bands with spin–orbit coupling, as our own script fitted them to its levels and r²SCAN's", "program": "The DFT code and BoltzTraP2 26.3.1"}, "notes": ["BoltzTraP2 interpolated the bands from 448 k-points that symmetry leaves distinct, and misses further points near the edges by about 2 meV.", "Each mass is that of one parabolic band with as many holes and the same conductivity or Seebeck coefficient.", "The values without an axis are for grains of all orientations side by side. In so low a symmetry the axes are the conductivity's principal ones, which are found anew at each doping and temperature.", "While one sign of carrier conducts, the coefficient depends on how the relaxation time changes with energy, and not on its length. The second set of values has scattering in proportion to the density of states, which in doped crystals missed measurements by more, nearly always falling short, and sometimes had the wrong sign.", "Doping only moves the Fermi level in the static crystal's bands, which is crude at 10²¹ per cm³. Phonon drag and polarons are left out, and whether the crystal can be so doped or so heated isn't calculated.", "The remaining notes are on the crystal's structure and ground state.", "r²SCAN puts Cu's and Ag's filled d levels too high, so such a compound's gap is typically 0.6 to 1.1 eV too narrow, and can close."], "caution": "Some of these results are doubtful; see the notes after them.", "values": {"net_doping_per_cm3": [1e+18, 1e+19, 1e+20, 1e+21], "seebeck_coefficient_microvolt_per_K": {"300 K": [498, 308, 157, 79], "600 K": [659, 462, 279, 146], "900 K": [751, 553, 360, 192]}, "seebeck_coefficient_with_scattering_by_density_of_states_microvolt_per_K": {"300 K": [393, 205, 69, 5], "600 K": [526, 330, 152, 38], "900 K": [614, 416, 226, 82]}, "seebeck_coefficient_by_axis_microvolt_per_K": {"best conducting": {"300 K": [481, 290, 140, 80], "600 K": [641, 445, 265, 146], "900 K": [740, 543, 351, 189]}, "second": {"300 K": [511, 319, 162, 81], "600 K": [661, 464, 279, 155], "900 K": [776, 578, 382, 206]}, "third": {"300 K": [538, 350, 193, 74], "600 K": [694, 497, 307, 136], "900 K": [744, 546, 353, 181]}}, "conductivity_over_relaxation_time_1e18_per_ohm_m_s": {"300 K": [0.037, 0.36, 3.3, 26], "600 K": [0.03, 0.3, 2.9, 24], "900 K": [0.025, 0.25, 2.4, 22]}, "conductivity_over_relaxation_time_by_axis_1e18_per_ohm_m_s": {"best conducting": {"300 K": [0.064, 0.62, 5.0, 33], "600 K": [0.044, 0.44, 4.1, 32], "900 K": [0.034, 0.34, 3.3, 29]}, "second": {"300 K": [0.028, 0.28, 2.6, 23], "600 K": [0.024, 0.24, 2.3, 21], "900 K": [0.021, 0.21, 2.1, 20]}, "third": {"300 K": [0.019, 0.19, 2.1, 22], "600 K": [0.022, 0.22, 2.2, 19], "900 K": [0.02, 0.2, 1.9, 17]}}, "fermi_level_below_the_valence_band_top_eV": {"300 K": [-0.08, -0.01, 0.07, 0.21], "600 K": [-0.24, -0.12, 0.01, 0.18], "900 K": [-0.43, -0.26, -0.07, 0.14]}, "conductivity_mass_in_electron_masses": {"300 K": [0.76, 0.78, 0.86, 1.1], "600 K": [0.94, 0.95, 0.99, 1.2], "900 K": [1.1, 1.1, 1.2, 1.3]}, "seebeck_mass_in_electron_masses": {"300 K": [1.0, 1.1, 1.4, 2.7], "600 K": [1.8, 1.8, 2.0, 2.9], "900 K": [2.5, 2.5, 2.5, 3.0]}, "highest_power_factor_over_relaxation_time_1e10_W_per_m_K2_s": {"300 K": 16, "600 K": 51, "900 K": 80}, "doping_at_that_power_factor_per_cm3": {"300 K": 1e+21, "600 K": 1e+21, "900 K": 1e+21}, "seebeck_coefficient_at_that_power_factor_microvolt_per_K": {"300 K": 79, "600 K": 146, "900 K": 192}, "with_a_coefficient_of_at_least_100_microvolt_per_K": {"highest_power_factor_over_relaxation_time_1e10_W_per_m_K2_s": {"300 K": 11}, "doping_at_that_power_factor_per_cm3": {"300 K": 4e+20}, "seebeck_coefficient_at_that_power_factor_microvolt_per_K": {"300 K": 100}}, "gap_of_these_bands_eV": 2.19}, "structure": {"cell": {"a": 7.922, "b": 7.937, "c": 6.629, "beta": 126.18}, "sites": [["Cu", "4b", 0, 0.2359, 0], ["Mg", "2a", 0.4812, 0, 0.4739], ["Si", "2a", 0.9988, 0, 0.4828], ["Se", "2a", 0.6395, 0, 0.2252], ["Se", "4b", 0.1235, 0.2298, 0.7423], ["S", "2a", 0.0955, 0, 0.2384]], "relaxed_in": "r²SCAN", "starting_structure": "a calculated one from the Open Quantum Materials Database"}, "ground_state": {"method": "r²SCAN", "program": "dft", "energy_above_hull_meV_per_atom": 20, "magnetic_order": "none"}, "notes_on_the_results": {"notes": ["The bands are r²SCAN's, corrected by a fit to HSE06's own levels at 54 k-points. Near the edges the fit misses a point that is left out of it by about 8 meV, on average.", "The bands have a gap of 2.19 eV, against a gap of 1.44 eV in r²SCAN with spin–orbit coupling.", "Within 0.3 eV of their top, the valence bands have maxima at Γ (one valley), at Γ (one valley, 0.07 eV lower), at the zone-boundary point k = (1, 0, −0.5) (one valley, with one spin, 0.20 eV lower), at the zone-boundary point k = (1, 0, −0.5) (one valley, with one spin, 0.22 eV lower) and further off at other points. Here k is in the reciprocal axes of the conventional cell. Near the valence band's top the fit misses one of HSE06's own levels by 37 meV, so a valley there may be only the fit's, and the holes' masses and coefficients may be well off. Valleys with a barrier of under 15 meV between them count as one. Where the coupling parts the spins, a valley that is named for a point may lie beside it.", "The highest power factor is sought among the dopings of 10¹⁷ to 10²¹ per cm³ that give the coefficient the carriers' own sign, and leave the Fermi level within 0.5 eV of the gap. At 300, 600 and 900 K it is still rising at one of those limits. At 300 K its coefficient is under 100 μV/K in size, so the carriers' own conduction of heat would leave a poor thermoelectric."], "on_the_method": {"known_error": "In our only tests with gaps over 1 eV in r²SCAN, on three oxides and TiCoSb, whose gaps reach 2.2 eV, it fell short of all 14 measured coefficients, typically by a third."}}, "run_times": {"this_property": ["r²SCAN+SOC single point with band energies, 7 runs (8 atoms, 60 k-points): from 14 s (bands at 10 k-points) to 41 s (bands at 111 k-points) on 16 vCPUs (AMD EPYC), summing to 3.5 min.", "Gaussian-process model of a hybrid's correction to the bands, 4 runs: 2 to 3 s each on 4 vCPUs (AMD EPYC), summing to 11 s.", "HSE06+SOC single point with band energies, 3 runs (8 atoms, 3×3×3 k-mesh, light settings): from 2.2 min (bands at 13 k-points) to 3.2 min (bands at 18 k-points) on 16 vCPUs (AMD EPYC), summing to 7.5 min.", "BoltzTraP2, band interpolation and Boltzmann transport (8 atoms, 14 bands, 448 irreducible k-points): 27 s on 4 vCPUs (AMD EPYC).", "BoltzTraP2, band interpolation and search for valleys (8 atoms, 14 bands, 448 irreducible k-points): 21 s on 4 vCPUs (AMD EPYC).", "Together these used 3.0 vCPU-hours."]}}